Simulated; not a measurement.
{"formula": "SrFeC", "space_group": "P4/nmm", "property": "Bader charges", "method": {"name": "r²SCAN+rVV10, with Bader's analysis of the density", "program": "our DFT code", "known_error": "In our tests on over 100 crystals, our DFT code's and VASP's mean charges of an element differed by 0.01 e in the median, and by about 0.3 e at most, in perchlorates, where our DFT code's match a calculation with all the electrons."}, "notes": ["A Bader charge is not an oxidation state: in a salt it's usually smaller, and in an alloy it also counts how the atoms share the space.", "Our own script averages the atoms' charges, and gives any maximum of the density on a bond between two like atoms of a non-metal or metalloid to those atoms.", "Electrons between the atoms, as in an electride, count as an atom's unless the density has a maximum there.", "The remaining notes are on the crystal's structure and ground state.", "r²SCAN puts the magnetic metals Cr, Fe and Co too low in energy beside many of their compounds, so one that has been made can seem unstable, most of all where that element is among its competing phases.", "r²SCAN+rVV10 can give a metal moments that are too large, or that the real one lacks, and can choose the wrong order."], "values": {"mean_charges_e": {"Sr": 1.02, "Fe": 0.63, "C": -1.46}, "mean_basin_volumes_Å3": {"Sr": 25.8, "Fe": 9.9, "C": 14.8}, "electrons_outside_the_atoms_per_formula_unit": 0.19}, "structure": {"origin_choice": 2, "cell": {"a": 3.528, "c": 8.724}, "sites": [["Sr", "2c", 0.25, 0.25, 0.29], ["Fe", "2a", 0.75, 0.25, 0], ["C", "2c", 0.25, 0.25, 0.9048]], "relaxed_in": "r²SCAN+rVV10", "starting_structure": "a calculated one from the Open Quantum Materials Database"}, "ground_state": {"method": "r²SCAN+rVV10", "program": "our DFT code", "energy_above_hull_meV_per_atom": 168, "magnetic_order": "antiferromagnetic"}, "notes_on_the_results": {"notes": ["The density has maxima away from the nuclei, whose 0.19 electrons per formula unit belong to no atom.", "The basins leave out 7% of the cell, where the density is under 0.001 electrons per bohr³ or belongs to no atom."]}, "run_times": {"this_property": ["Our DFT code, r²SCAN+rVV10 single point with Bader charges (6 atoms, 784 k-points, spin-polarised): 79 s on 4 vCPUs (AMD EPYC)."]}}